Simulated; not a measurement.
{"formula": "Y6Co2Ag", "space_group": "Immm", "property": "magnetic ground state among collinear orders", "method": {"name": "r²SCAN", "program": "dft", "known_error": "On metals of V to Ni other than oxides and halides in our tests, it told rightly whether a magnet has a net moment or is an antiferromagnet in 82 of 96, made strong magnets' net moments 14% too large on average, and gave moments to 13 of 22 that have no magnetic order. Its competing phases and elements may have used any of our builds. Put on one zero, their energies agreed within 0.13 meV per atom in nine of ten, but about one magnetic run in fifty ended in another state."}, "notes": ["The moments are spins alone, and a site's is that within a sphere whose radius is about 0.4 of its atom's shortest bond.", "A label such as Y1 counts that element's sites, in the structure's order.", "r²SCAN puts the magnetic metals Cr, Fe and Co too low in energy beside many of their compounds, so one that has been made can seem unstable, most of all where that element is among its competing phases.", "Plain r²SCAN's moments in the antiferromagnetic metals that we tested were about right where the measured ones are large, but 1 to 2 μB too high where those are about 2 μB or less. Plain r²SCAN also gives moments, small or large, to many metals that have no magnetic order."], "caution": "Some of these results are doubtful; see the notes after them.", "values": {"magnetic_order": "antiferromagnetic", "kind_of_order_is_decided_in_this_method": true, "net_moment_μB_per_formula_unit": 0.0, "site_moments_μB": {"Y1": [0.19, -0.19], "Y2": [0.12, -0.12], "Co1": [1.11, -1.11], "Co2": [1.1, -1.1], "Ag2": [0.04, -0.04]}, "list_of_orders": [{"order": "the ground state's order (spins opposed in none of the Co2–Co2 pairs at 2.20 Å, none of the Co1–Co1 pairs at 3.23 Å, none of the Co1–Co2 pairs at 4.23 Å and all at 5.75 Å)", "energy_meV_per_magnetic_atom": -21}, {"order": "spins opposed in none of the Co2–Co2 pairs at 2.20 Å, none of the Co1–Co1 pairs at 3.23 Å, all of the Co1–Co2 pairs at 4.23 Å and none at 5.75 Å", "energy_meV_per_magnetic_atom": -13.6}, {"order": "spins opposed in none of the Co2–Co2 pairs at 2.20 Å, none of the Co1–Co1 pairs at 3.23 Å, all of the Co1–Co2 pairs at 4.23 Å and all at 5.75 Å", "energy_meV_per_magnetic_atom": -3.9}, {"order": "parallel spins on Co1 and Co2", "energy_meV_per_magnetic_atom": 0}, {"order": "spins opposed in all of the Co2–Co2 pairs at 2.20 Å, none of the Co1–Co1 pairs at 3.23 Å, all of the Co1–Co2 pairs at 4.23 Å and half at 5.75 Å (0.4 to 1.1 μB on Co)", "energy_meV_per_magnetic_atom": 10.4}]}, "structure": {"cell": {"a": 9.334, "b": 9.658, "c": 9.997}, "sites": [["Y", "8l", 0, 0.3068, 0.2409], ["Y", "8m", 0.184, 0, 0.1717], ["Y", "8n", 0.2806, 0.321, 0], ["Co", "4g", 0, 0.1668, 0], ["Co", "4i", 0, 0, 0.391], ["Ag", "2b", 0, 0.5, 0.5], ["Ag", "2d", 0.5, 0, 0.5]], "relaxed_in": "r²SCAN", "starting_structure": "a calculated one from the Alexandria database"}, "ground_state": {"method": "r²SCAN", "program": "dft", "energy_above_hull_meV_per_atom": 23}, "notes_on_the_results": {"notes": ["By their coarse meshes of k-points, the list's energies can be several meV off.", "Spins are parallel out to 4.23 Å, and opposed in all of the Co1–Co2 pairs at 5.77 Å and in none at 6.30 Å. The spins form alternating (100) layers, 4.7 Å apart.", "This is the lowest state found from 19 collinear starts. The list's distances and energies, per Co, are from rougher runs with fewer k-points, on the structure relaxed from parallel spins. With the two compared states relaxed and with the full k-points, this state lies 24 meV per Co below the state whose large Co spins are parallel. The list leaves out further states, from +17.8 up."]}}